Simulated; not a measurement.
{"formula": "Cr3O8", "space_group": "Pnnm", "property": "magnetic ground state among collinear orders", "method": {"name": "r²SCAN+U (U = 1 eV on Cr)", "program": "dft", "known_error": "On oxides and halides with a U in our tests, it told rightly whether a magnet has a net moment or is an antiferromagnet in 158 of 184, missed measured ordered moments by 0.3 μB on average, and gave an order to 10 of 11 that really have none. Its competing phases and elements may have used any of our builds. Put on one zero, their energies agreed within 0.13 meV per atom in nine of ten, but about one magnetic run in fifty ended in another state."}, "notes": ["The moments are spins alone, and a site's is that within a sphere whose radius is about 0.4 of its atom's shortest bond.", "A label such as Cr1 counts that element's sites, in the structure's order."], "caution": "Some of these results are doubtful; see the notes after them.", "structure": {"cell": {"a": 7.147, "b": 7.988, "c": 5.355}, "sites": [["Cr", "2a", 0, 0, 0], ["Cr", "4g", 0.3042, 0.3195, 0], ["O", "4g", 0.0971, 0.2259, 0], ["O", "4g", 0.4636, 0.1876, 0], ["O", "8h", 0.1743, 0.943, 0.246]], "relaxed_in": "r²SCAN+U (U = 1 eV on Cr)", "starting_structure": "a calculated one from the Alexandria database"}, "values": {"magnetic_order": "ferromagnetic", "kind_of_order_is_decided_in_this_method": true, "net_moment_μB_per_formula_unit": 2.0, "magnetisation_T": 0.15, "site_moments_μB": {"Cr1": 1.67, "Cr2": 0.1, "O1": -0.03, "O3": -0.04}, "list_of_orders": [{"order": "parallel spins", "energy_meV_per_magnetic_atom": 0}, {"order": "spins opposed in half of the Cr1–Cr1 pairs at 5.36 Å, 1/4 at 5.99 Å and none at 7.15 Å", "energy_meV_per_magnetic_atom": 3.2}, {"order": "spins opposed in none of the Cr1–Cr1 pairs at 5.36 Å, half at 5.99 Å and none at 7.15 Å", "energy_meV_per_magnetic_atom": 5.6}, {"order": "spins opposed in none of the Cr1–Cr1 pairs at 5.36 Å, half at 5.99 Å and all at 7.15 Å", "energy_meV_per_magnetic_atom": 5.9}, {"order": "spins opposed in all of the Cr1–Cr1 pairs at 5.36 Å, half at 5.99 Å and all at 7.15 Å", "energy_meV_per_magnetic_atom": 6.1}]}, "ground_state": {"method": "r²SCAN+U", "program": "dft", "energy_above_hull_meV_per_atom": 54}, "notes_on_the_results": {"notes": ["By their coarse meshes of k-points, the list's energies can be several meV off.", "This is the lowest state found from 13 collinear starts. The list's distances and energies, per magnetic atom, are from rougher runs with fewer k-points, on the structure relaxed from parallel spins. With the two compared states relaxed and with the full k-points, the best other state of short period (spins opposed in none of the pairs at 5.36 Å, half at 5.99 Å and all at 7.15 Å) lies 5.7 meV per magnetic atom higher. An order that turns over less often, as with two layers up and two down, or unevenly, as with one spin in four, lies closer to parallel spins, at +3.2 meV per magnetic atom with the full k-points, but isn't counted as the best other state. The list leaves out further states, from +6.4 up. The atoms that count as magnetic here are 1/3 of the Cr.", "The electrons with a U may settle in several states, and this is the lowest that a search found in this cell.", "In our tests on oxides of tetravalent or pentavalent Cr, so narrow a gap in r²SCAN with a U was typically a quarter of HSE06's. So it may be several times too narrow, though the only one that we could set against measurement was too wide."]}}